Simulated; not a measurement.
{"formula": "SrGe2P2", "space_group": "P4_2mc", "property": "relaxed structure and formation energy", "method": {"name": "r²SCAN", "program": "dft", "known_error": "On compounds other than oxides and halides in our tests, it missed measured formation enthalpies by 0.06 eV per atom and volumes by 1.6% on average. Its competing phases and elements may have used any of our builds. Put on one zero, their energies agreed within 0.13 meV per atom in nine of ten, but about one magnetic run in fifty ended in another state."}, "notes": ["A learned potential took the relaxation's first steps, and DFT finished it. No distortion of lower symmetry was looked for, except any that an order of spins or orbitals brings, so the crystal may be unstable against one.", "The hull is built from a list of measured and predicted phases of these elements, in the same method. Most of those were relaxed by a learned potential and then loosely by DFT, which in a few left the potential's cell as it was.", "A label such as Sr1 counts that element's sites, in the structure's order.", "The formation energy is relative to fcc Sr (ferromagnetic in r²SCAN, unlike the real metal; the moments lower that metal by about 8 meV per Sr atom), diamond Ge and black P (measured enthalpies usually start from red P or else from white P, which lies higher).", "Our list of phases has no other structure of this formula, so none was compared."], "values": {"formation_energy_eV_per_atom": -0.572, "energy_above_hull_meV_per_atom": 21, "cohesive_energy_eV_per_atom": 3.84, "band_gap_eV": 0.75, "gap_is_direct": false, "least_direct_gap_eV": 0.86, "density_g_per_cm3": 4.15, "volume_Å3_per_atom": 23.6, "magnetic_order": "none", "dimensions_of_bonding": 3, "is_polar": true, "nearest_neighbours_Å": {"Ge–P": 2.31, "Sr–P": 3.22}, "neighbours": {"Sr1": "8 P (4 at 3.22 and 4 at 3.32 Å) [SrP₈ cube]", "Sr2": "8 P (4 at 3.34 and 4 at 3.43 Å) [SrP₈ cube]", "Ge1": "2 P at 2.31 Å and 2 Ge at 2.44 and 2.49 Å", "Ge2": "2 P at 2.31 Å and 2 Ge at 2.44 and 2.56 Å", "P": "2 Ge at 2.31 Å (98° apart) and 4 Sr at 3.22 to 3.43 Å"}, "shortest_distances_of_other_pairs_Å": {"Sr–Ge": 3.63, "Sr–Sr": 3.77}, "lowest_mixture_of_other_formulas": [{"formula": "Sr3Ge2P4", "space_group": "P2_1/c", "share_of_atoms": 0.36, "formation_energy_eV_per_atom": -0.951, "structure_is_from": "the Materials Project"}, {"formula": "SrP3", "space_group": "C2/m", "share_of_atoms": 0.32, "formation_energy_eV_per_atom": -0.784, "structure_is_from": "the Materials Project"}, {"formula": "Ge", "share_of_atoms": 0.32}], "energy_above_that_mixture_meV_per_atom": 21}, "structure": {"cell": {"a": 7.532, "c": 8.321}, "sites": [["Sr", "2a", 0, 0, 0], ["Sr", "2c", 0, 0.5, 0.0297], ["Ge", "4e", 0.1655, 0.5, 0.6195], ["Ge", "4e", 0.3301, 0.5, 0.3674], ["P", "8f", 0.2302, 0.2433, 0.7603]], "relaxed_in": "r²SCAN", "before_relaxation": {"source": "a guess, made by putting other elements into another crystal's structure, and relaxing or resizing it with learned potentials", "space_group": "P4_2mc", "cell": {"a": 7.529, "c": 8.321}, "sites": [["Sr", "2a", 0, 0, 0], ["Sr", "2c", 0, 0.5, 0.0214], ["Ge", "4e", 0.1649, 0.5, 0.6127], ["Ge", "4e", 0.3299, 0.5, 0.3614], ["P", "8f", 0.2293, 0.2426, 0.7535]]}}, "notes_on_the_results": {"notes": ["Through its 8 P, Sr1 shares faces with 4 Sr, and edges with 4 Sr. Through its 8 P, Sr2 shares faces with 2 Sr, edges with 4 Sr, and corners with 8 Sr. That count leaves out Ge.", "The relaxed crystal is itself among the listed phases, one built by analogy with a form of BaGe₂P₂.", "No moments survive from a start with parallel spins.", "The band gap is indirect, from Γ to a point near k = (0.33, 0, 0). At their nearest, the two edges' k-points lie 0.28 Å⁻¹ apart. The least direct gap lies at Γ. Here k is in the reciprocal axes of the conventional cell.", "At its size, the gap in r²SCAN is typically 20 to 40% too narrow, by our tests, and can be under half the real one."]}, "run_times": {"relaxation_and_ground_state": ["The learned potential PET-MAD, first guess at the structure, which DFT may not use (20 atoms): 14 s on 4 vCPUs (AMD EPYC).", "r²SCAN single point, 2 runs (20 atoms): 28 s (3×3×3 k-mesh, spin-polarised) and 41 s (5×5×5 k-mesh) on 4 vCPUs (AMD EPYC).", "r²SCAN relaxation (20 atoms, 36 k-points, 4 steps): 11 s on 16 vCPUs (AMD EPYC).", "r²SCAN single point with band energies (20 atoms, 48 k-points, bands at 54 k-points): 34 s on 16 vCPUs (AMD EPYC).", "r²SCAN single point with band energies, 2 runs (20 atoms, 48 k-points): 29 s (bands at 7 k-points) and 41 s (bands at 16 k-points) on 4 vCPUs (AMD EPYC).", "Together these used 22 vCPU-minutes."]}}